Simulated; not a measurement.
{"formula": "FeAsSe", "space_group": "P2_1/c", "property": "quasiparticle band gap", "method": {"name": "G₀W₀ from r²SCAN with the DFT code's correction for the incomplete basis, without phonons or spin–orbit coupling, but for the values that name the coupling", "program": "The DFT code, with the basis correction from", "known_error": "In our tests on 9 compounds of Fe, Co or Ni, G₀W₀ from r²SCAN with the basis correction and the self-energy's diagonal alone missed 9 measured band gaps by 0.3 eV on average (by 35% in the median) and by 0.4 at worst, and was too wide in 8 and too narrow in 1. Spin–orbit coupling was included in 7 of those tests."}, "notes": ["If the gap lies between d levels of Fe, it is among the least sure in GW, and can change by over 0.5 eV with the functional that GW starts from.", "For the gap with spin–orbit coupling, each band edge is moved as the coupling moves it in r²SCAN.", "Coordinates of k are in the reciprocal axes of the conventional cell."], "structure": {"cell": {"a": 5.897, "b": 5.838, "c": 5.937, "beta": 112.9}, "sites": [["Fe", "4e", 0.2242, 0.0002, 0.2091], ["As", "4e", 0.3571, 0.6362, 0.123], ["Se", "4e", 0.1558, 0.1313, 0.8218]], "relaxed_in": "r²SCAN", "starting_structure": "a calculated one from the Materials Project"}, "values": {"band_gap_eV": 0.68, "gap_type": "indirect", "valence_top_at": "zone-boundary point k = (0.5, 0, 0)", "conduction_bottom_at": "Γ", "least_direct_gap_eV": 0.84, "least_direct_gap_at": "Γ", "numerical_error_eV": 0.26, "quasiparticle_weight_at_valence_top": 0.68, "quasiparticle_weight_at_conduction_bottom": 0.67, "gap_between_the_same_states_in_r²SCAN_eV": 0.56, "gap_between_the_same_states_with_bare_exchange_eV": 6.1, "band_gap_with_spin_orbit_eV": 0.68, "least_direct_gap_with_spin_orbit_eV": 0.83}, "measured": ["Measured: band gap 0.6 eV (arsenopyrite type, ceramic, thermal gap, from data at 600-900 K, resistivity versus temperature).", "Measured: band gap 0.6 eV (Arrhenius slope of resistivity).", "Measured: band gap 0.6 eV (arsenopyrite type, ceramic, thermal gap, from resistivity at 600-900 K, resistivity vs temperature)."], "ground_state": {"method": "r²SCAN", "program": "dft", "energy_above_hull_meV_per_atom": 82, "band_gap_eV": 0.56, "magnetic_order": "none"}, "notes_on_the_results": {"notes": ["On 36 k-points, with the screening and the empty bands cut off at 100 eV, G₀W₀'s gap is an unconverged 0.81 eV between the final edge states. Extrapolating the mesh, from 20 and 36 points, changes that by 0.00 eV. The DFT code's own correction for the incomplete basis, taken from two further runs on that finer mesh, one without it and one with it and with the program's own choice of bands and screening cutoff, changes it by −0.13 eV. An edge lies between the mesh's points, where the correction is interpolated. The numerical error is about ±0.26 eV, mostly from the basis. The basis's share of that error isn't measured for this crystal, but is taken as 40% of the correction, and at least 0.25 eV.", "The compact d levels of Fe converge very slowly with the basis in GW, so where they form a band edge, the gap rests on the DFT code's correction for that basis, and may be off by a few tenths of an eV.", "Spin–orbit coupling changes r²SCAN's gap by under 0.02 eV.", "As is usual, this G₀W₀ takes only the self-energy's diagonal, and linearises the quasiparticle equation. The weights Z are from the runs without the basis correction.", "The DFT code gives the quasiparticle levels and their correction for the basis, and our own scripts extrapolate them in k-points and interpolate them onto a denser mesh of k-points."]}, "run_times": {"this_property": ["G₀W₀@r²SCAN quasiparticle energies with their ground state (12 atoms, 20 k-points, 522 bands, 100 eV screening cutoff): 60 s on 4 vCPUs (Intel Xeon).", "G₀W₀@r²SCAN quasiparticle energies with their ground state (12 atoms, 36 k-points, 522 bands, 100 eV screening cutoff): 28 s on 16 vCPUs (Intel Xeon).", "r²SCAN single point with band energies, 2 runs (12 atoms, 128 k-points): 23 s (bands at 2 k-points) and 26 s (bands at 19 k-points) on 4 vCPUs (Intel Xeon).", "G₀W₀@r²SCAN quasiparticle energies without the basis correction, with their ground state (12 atoms, 36 k-points, 522 bands, 100 eV screening cutoff): 27 s on 16 vCPUs (Intel Xeon).", "G₀W₀@r²SCAN quasiparticle energies with the basis correction, with their ground state (12 atoms, 36 k-points, 378 bands, 100 eV screening cutoff): 29 s on 16 vCPUs (Intel Xeon).", "r²SCAN+SOC single point with band energies (12 atoms, 72 k-points, with a search for the band edges over many further k-points): 13 s on 16 vCPUs (AMD EPYC).", "Together these used 33 vCPU-minutes."]}}